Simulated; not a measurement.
{"formula": "Nd2CuO4", "space_group": "I4/mmm", "property": "the electronic and static permittivities, Born charges and optical vibrations at Γ", "method": {"name": "the dielectric response, starting from the crystal as relaxed in r²SCAN+D3", "program": "our DFT code", "run_in": "r²SCAN+D3, with HSE06's ε∞", "as_run": ["Our DFT code calculated the vibrations at Γ and the Born charges in r²SCAN+D3, from the forces and the Berry phases with atoms moved, for the relaxed crystal, in its magnetic order and averaged over that order's domains. Perturbation theory here doesn't take that functional with spin, so the electronic permittivity is HSE06's, on the same structure. In our tests HSE06's electronic permittivity was 5% below the measured one in MnO, and 7 to 25% below PBEsol+U's in four oxides."], "by_quantity": ["birefringence: HSE06, on the structure from r²SCAN+D3, of the electrons alone, at long wavelengths; in size", "electronic permittivity: HSE06, on the structure from r²SCAN+D3", "refractive index: HSE06, on the structure from r²SCAN+D3, of the electrons alone, at long wavelengths"], "in_general": "Perturbation theory gives the electronic permittivity and, except in most magnets, the Born charges. Where it can't take the ground state's functional, another stands in. Harmonic vibrations give the ions' part. Against measurements, r²SCAN's electronic permittivity was typically 5% off (HSE06's 2%), at worst 31% high or 66% low, and the top frequency 3%. Across 120 crystals, r²SCAN's static permittivity was typically 4% off below 20, and 21% above. Our DFT code gives the electrons' response and force constants. A repeat uses VASP. Our own scripts take slopes where runs give only forces or Berry phases, impose symmetry and sum rules, find the modes, and apply Gonze and Lee's formulas.", "caveats": ["Our PAW files hold the 4f electrons of Nd in the core, as those of a trivalent ion, so its 4f moments and levels are left out unless a method treats that shell by name."]}, "notes": ["Our DFT code calculated the vibrations at Γ and the Born charges in r²SCAN+D3, from the forces and the Berry phases with atoms moved, for the relaxed crystal, in its magnetic order and averaged over that order's domains. Perturbation theory here doesn't take that functional with spin, so the electronic permittivity is HSE06's, on the same structure. In our tests HSE06's electronic permittivity was 5% below the measured one in MnO, and 7 to 25% below PBEsol+U's in four oxides."], "values": {"electronic_permittivity": "4.72 (in HSE06, on the structure from r²SCAN+D3)", "static_permittivity": 15.7, "refractive_index": "2.173 (in HSE06, on the structure from r²SCAN+D3)", "birefringence": "0.265 (in HSE06, on the structure from r²SCAN+D3)", "lowest_optical_vibration_at_Γ_in_cm⁻¹": "125 (in r²SCAN+D3)", "highest_vibration_at_Γ_without_the_longitudinal_shift_in_cm⁻¹": "519 (in r²SCAN+D3)", "highest_vibration_at_Γ_with_the_longitudinal_shift_in_cm⁻¹": 629}, "structure": {"cell": {"a": 3.938, "c": 12.214}, "sites": [["Nd", "4e", 0, 0, 0.3513], ["Cu", "2a", 0, 0, 0], ["O", "4c", 0, 0.5, 0], ["O", "4d", 0, 0.5, 0.25]], "relaxed_in": "r²SCAN+D3", "starting_structure": "a measured one from the Crystallography Open Database"}, "notes_on_the_results": {"notes": ["Electronic permittivity ε∞, with the ions held: 5.10 in the plane of a and b and 3.97 along c, with a mean of 4.72. Well below the gap and above the vibrations, the mean gives a refractive index of 2.173, and the birefringence is 0.265, with the lower index for a field along c.", "Born charges in e, as means over directions: Nd +4.01, Cu +2.02 (principal values +0.53, +2.77 and +2.77), O1 −2.39 (principal values −3.21, −2.07 and −1.87), O2 −2.63 (principal values −2.80, −2.80 and −2.30).", "Static permittivity, with the ions free and the cell held: 17.3 in the plane of a and b and 12.6 along c, with a mean of 15.7. Of the 11.0 that the ions add to the mean, 4.17 comes from the vibration at 298 cm⁻¹ (kinetic energy 81% O and 17% Cu), 2.28 from that at 279 cm⁻¹ (85% O) and 1.97 from that at 126 cm⁻¹ (54% Cu, 25% O and 22% Nd). The polar vibrations' mean frequency, weighted by what each adds and taken over inverse squares, is 217 cm⁻¹.", "Optical vibrations at Γ, without the longitudinal shift, in cm⁻¹: 125 (×2), 126* (×2), 137*, 233, 279*, 281, 298* (×2), 352, 371* (×2), 498* (×2), 517*, 519 (×2). Those marked * are infrared-active. The lowest one's kinetic energy is 99% Nd, and the highest one's 99% O. With the field that a long polar wave brings, the highest frequency in any direction is 629 cm⁻¹, and that vibration's kinetic energy is 85% O.", "For comparison, the crystal was relaxed again and calculated wholly in PBEsol, with a U of 7 eV on Cu, without dispersion forces. Its volume there is 0.4% smaller. That gives a mean electronic permittivity of 6.92 and a static one of 19.1, with the lowest vibration at 122 cm⁻¹."]}, "run_times": {"this_calculation": ["Our DFT code, r²SCAN+D3 finite-difference Γ-point phonons with their ground state (14 atoms, 128 k-points, spin-polarised): 5.1 min on 16 vCPUs (AMD EPYC).", "Our DFT code, r²SCAN+D3 single point with Berry-phase polarisation, 10 runs (14 atoms, 7×7×7 k-mesh, spin-polarised): 60 s to 3.1 min each on 16 vCPUs, summing to 19 min.", "Our DFT code, HSE06 single point (14 atoms, 48 k-points, spin-polarised): 4.5 min on 16 vCPUs (Intel Xeon).", "Our DFT code, HSE06 DFPT permittivity and Born charges with their ground state (14 atoms, 48 k-points, spin-polarised): 17 min on 32 vCPUs (Intel Xeon).", "Our DFT code, PBEsol+U single point, 6 runs (14 atoms, spin-polarised): from 8 s (36 k-points, light settings) to 40 s (256 k-points) on 4 vCPUs (AMD EPYC), summing to 2.1 min.", "Our DFT code, PBEsol+U search for the lowest filling of the orbitals, 2 runs (14 atoms, 3×3×3 k-mesh, spin-polarised, light settings): 5 to 19 s each on 4 vCPUs (AMD EPYC).", "Our DFT code, PBEsol+U relaxation (14 atoms, 120 k-points, spin-polarised, 6 steps): 13 s on 16 vCPUs (AMD EPYC).", "Our DFT code, PBEsol+U single point with band energies, 3 runs (14 atoms, 200 k-points, spin-polarised): from 9 s (bands at 128 k-points) to 29 s (bands at 44 k-points) on 16 vCPUs, summing to 53 s.", "Our DFT code, PBEsol+U DFPT Γ-point phonons, permittivity and Born charges with their ground state (14 atoms, 200 k-points, 800-point k-mesh for the field's response in a reduced basis, spin-polarised): 22 min on 16 vCPUs (Intel Xeon).", "Together these used 23 vCPU-hours."]}}